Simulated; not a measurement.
{"formula": "Sr2SnBi4", "space_group": "I4/mmm", "property": "Mössbauer parameters", "of": {"nucleus": "119Sn"}, "method": {"name": "r²SCAN+rVV10", "program": "dft", "known_error": "In our tests its isomer shifts missed 27 measured ones by 0.12 mm/s on average, and its splittings were typically a quarter off, and too large for tin(II)."}, "notes": ["The parameters are for atoms at rest. Velocities are for the γ ray of 23.87 keV. The splitting has the sign of eQVzz, for the excited level's tabulated quadrupole moment Q of −132 mb (Stone, IAEA, INDC(NDS)-0833, 2021).", "The isomer shift is against CaSnO₃ or SnO₂, from the density at the nucleus by a straight line that is fitted to the measured shifts of 27 sites. How well it ranks similar crystals hasn't been tested.", "Spin–orbit coupling is left out, which can move the gradients at and beside Sn and Bi. In our tests it moved some heavy elements' by next to nothing, and Bi's in Bi₂Se₃ by over half."], "values": {"sites": {"Sn": {"isomer_shift_mm_per_s": 2.83, "quadrupole_splitting_mm_per_s": -1.44, "Vzz_1e21_V_per_m2": 17.4, "asymmetry": 0, "Vzz_axis": "along c"}}}, "structure": {"cell": {"a": 6.797, "c": 10.264}, "sites": [["Sr", "4c", 0, 0.5, 0], ["Sn", "2a", 0, 0, 0], ["Bi", "8f", 0.25, 0.25, 0.25]], "relaxed_in": "r²SCAN+rVV10", "starting_structure": "a calculated one from the Alexandria database"}, "ground_state": {"method": "r²SCAN+rVV10", "program": "dft", "energy_above_hull_meV_per_atom": 91, "magnetic_order": "none"}, "notes_on_the_results": {"notes": ["By Löwdin's projections, Sn's valence shell holds 1.59 s and 2.42 p electrons, of which the p orbital along the axis of Vzz holds 0.66 electrons, and the two across it 0.88 each on average. These counts move charge from anions to cations, so they compare only between sites with like neighbours, and to about 0.03 electron. In our tests such counts followed large changes of a gradient, but not always those of about 10%. In a few test crystals an s electron was worth about +3.6 mm/s of shift, and a p electron −0.4.", "The remaining notes are on the crystal's structure and ground state.", "The crystal's relaxation began in space group Fmmm with 7 atoms in the primitive cell, and ended within 0.03 Å of the higher symmetry of space group I4/mmm."]}, "run_times": {"this_property": ["r²SCAN+rVV10 single point with electric field gradients, 2 runs (7 atoms): 14 s (800 k-points) and 22 s (12×12×12 k-mesh) on 16 vCPUs (AMD EPYC).", "r²SCAN+rVV10 single point (7 atoms, 7×7×7 k-mesh): 28 s on 4 vCPUs (AMD EPYC).", "Together these used 11 vCPU-minutes."]}}